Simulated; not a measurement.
{"formula": "PdPt2Au9", "space_group": "P4/mmm", "property": "electric field gradients and quadrupole couplings", "method": {"name": "r²SCAN", "program": "our DFT code", "known_error": "These runs use's own PAW data, which differ from the ground state's."}, "notes": ["The gradients are for atoms at rest. Vzz is the tensor's principal value of largest size. A coupling is the size of eQVzz/h, for the isotope's tabulated quadrupole moment Q (Stone, IAEA, INDC(NDS)-0833, 2021). A site's number counts its element's sites in the structure's order.", "Spin–orbit coupling is left out, which can move the gradients at and beside Pt and Au. In our tests it moved some heavy elements' by next to nothing, and Bi's in Bi₂Se₃ by over half."], "caution": "Some of these results are doubtful; see the notes after them.", "structure": {"cell": {"a": 4.072, "c": 12.227}, "sites": [["Pd", "1a", 0, 0, 0], ["Pt", "2g", 0, 0, 0.3336], ["Au", "1c", 0.5, 0.5, 0], ["Au", "2e", 0, 0.5, 0.5], ["Au", "2h", 0.5, 0.5, 0.3326], ["Au", "4i", 0, 0.5, 0.166]], "relaxed_in": "r²SCAN", "starting_structure": "a calculated one from the Alexandria database"}, "values": {"sites": {"Pd": {"Vzz_1e21_V_per_m2": 0.02}, "Pt": {"Vzz_1e21_V_per_m2": null}, "Au1": {"Vzz_1e21_V_per_m2": 3.34, "asymmetry": 0.0, "Vzz_axis": "along c", "isotope": "197Au", "quadrupole_coupling_size_MHz": 44.2, "highest_NQR_line_MHz": 22.1}, "Au2": {"Vzz_1e21_V_per_m2": 6.66, "asymmetry": 0.07, "Vzz_axis": "at right angles to c", "isotope": "197Au", "quadrupole_coupling_size_MHz": 88.1, "highest_NQR_line_MHz": 44.1}, "Au3": {"Vzz_1e21_V_per_m2": 6.56, "asymmetry": 0.0, "Vzz_axis": "along c", "isotope": "197Au", "quadrupole_coupling_size_MHz": 86.7, "highest_NQR_line_MHz": 43.4}, "Au4": {"Vzz_1e21_V_per_m2": 4.78, "asymmetry": 0.03, "Vzz_axis": "at right angles to c", "isotope": "197Au", "quadrupole_coupling_size_MHz": 63.2, "highest_NQR_line_MHz": 31.6}}}, "ground_state": {"method": "r²SCAN", "program": "our DFT code", "energy_above_hull_meV_per_atom": 24, "magnetic_order": "none"}, "notes_on_the_results": {"notes": ["In 10²¹ V/m², Vzz comes out as +0.15 (asymmetry 0.00) at Pt. That isn't given as a value, since it changes much with the k-points.", "By Löwdin's projections in our DFT code, Au2's d orbitals hold 9.74 electrons, and dxy + dx²−y² − (dxz + dyz)/2 − dz² is −0.01, with z along the axis of Vzz; Au3's d orbitals hold 9.74 electrons, and dxy + dx²−y² − (dxz + dyz)/2 − dz² is −0.01, with z along the axis of Vzz; Au4's d orbitals hold 9.75 electrons, and dxy + dx²−y² − (dxz + dyz)/2 − dz² is 0.00, with z along the axis of Vzz. These counts move charge from anions to cations, so they compare only between sites with like neighbours, and to about 0.03 electron. A positive imbalance makes Vzz more positive, but uneven p orbitals, which aren't counted, often outweigh it.", "The gradient at Pd is what is left of large parts that cancel. In our repeats of gradients over 0.3 × 10²¹ V/m² that passed our other checks, our DFT code's and VASP's sizes differed by over a quarter at 3 of 36 sites of Pd.", "The gradient at Au1, Au2, Au3 and Au4 is less sure than the known error says. Those of linear gold(I) were 11 to 38% too small, and those of square-planar gold(III) up to 1.9 mm/s off, most of all where the measured one is near zero.", "At Pd, a coarser mesh of k-points may change the gradient by up to a quarter, or by 0.04 × 10²¹ V/m² where it is small.", "At Pd the asymmetry comes out as 0.00, and 105Pd's coupling and highest NQR line as 0.328 and 0.098 MHz. Only Vzz is given as a value, and it shows only that the gradient is near zero, since in a metal so small a one may be mostly the k-mesh's noise."]}, "run_times": {"this_property": ["Our DFT code, r²SCAN single point with electric field gradients (12 atoms, 968 k-points): 2.4 min on 4 vCPUs (Intel Xeon).", "Our DFT code, r²SCAN single point with electric field gradients on a coarser k-mesh as a check (12 atoms, 432 k-points): 43 s on 4 vCPUs (Intel Xeon).", "Our DFT code, r²SCAN single point (12 atoms, 432 k-points): 53 s on 4 vCPUs (Intel Xeon).", "Together these used 16 vCPU-minutes."]}}